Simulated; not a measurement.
{"formula": "ZnTa2N4", "space_group": "Fd-3m", "property": "surface energy and band edges", "of": {"face": "(1 1 0)", "termination": "half a plane of N, with half a plane of Ta at 0.13 Å, half a plane of N at 0.27 Å and ZnTaN2 at 1.68 Å beneath it as cut"}, "method": {"name": "r²SCAN on a slab, with HSE06 for the band edges that are marked so", "program": "dft", "known_error": "In our tests on ten faces, ionisation energies were on average 0.4 eV off in HSE06 and 0.8 in r²SCAN, and up to 1.1 and 1.7 too low (MgO), and seven faces' affinities 0.3 and 0.4 eV off on average, and up to 0.9 and 1.2; the surface energy is untested."}, "notes": ["The band edges are the crystal's own, and leave out the face's states in the gap.", "The cut isn't flat, but goes round some atoms.", "The cut breaks 14.9 Ta–N (2.09 Å) and 3.7 Zn–N (2.05 Å) bonds per nm², for the two new faces together.", "The slab is bare and stoichiometric. A learned potential (PET-OMat) chose its cut and starting positions, from which r²SCAN relaxed it, with its middle held. A reconstruction may have been missed.", "The values leave out spin–orbit coupling."], "caution": "Some of these results are doubtful; see the notes after them.", "values": {"surface_energy_J_per_m2": 2.07, "ionisation_energy_eV": 5.47, "electron_affinity_eV": 4.9, "ionisation_energy_hse06_eV": 5.89, "electron_affinity_hse06_eV": 4.76, "gap_at_face_eV": 0.4, "filled_surface_states_above_valence_top_eV": 0.16, "tensile_surface_stress_averaged_over_directions_N_per_m": -1.9, "outer_atoms_move_out_from_slab_middle_A": {"N": 0.01}}, "structure": {"origin_choice": 2, "cell": {"a": 8.728}, "sites": [["Zn", "8a", 0.125, 0.125, 0.125], ["Ta", "16d", 0.5, 0.5, 0.5], ["N", "32e", 0.2609, 0.2609, 0.2609]], "relaxed_in": "r²SCAN", "starting_structure": "a calculated one from the Alexandria database", "slab": {"atoms": 84, "thickness_A": 18.5, "surface_cell": {"a": 6.17, "b": 8.73, "gamma": 90.0}}}, "ground_state": {"method": "r²SCAN", "program": "dft", "energy_above_hull_meV_per_atom": 30, "magnetic_order": "none"}, "notes_on_the_results": {"notes": ["The surface stress isn't converged with thickness: a thinner slab gives -1.4 N/m.", "Another cut of this face gives 1.93 J/m².", "The remaining notes are on the crystal's structure and ground state.", "At its size, the gap in r²SCAN is typically 20 to 40% too narrow, by our tests, and can be under half the real one."]}, "run_times": {"this_property": ["The learned potential PET-OMat, first guess at the structure, which DFT may not use (14 atoms): 11 s on 4 vCPUs (AMD EPYC).", "The learned potential PET-OMat, screening and relaxations of candidate slabs, 3 runs (at most 128 atoms): from 2.6 min (1 face) to 10 min (8 faces) on 16 vCPUs, summing to 17 min.", "r²SCAN single point, 12 runs (cell with vacuum): from 20 s (84 atoms, 4 k-points) to 93 s (70 atoms, 81 k-points) on 16 vCPUs (AMD EPYC), summing to 9.3 min.", "r²SCAN single point, 7 runs: from 15 s (14 atoms, 200 k-points) to 77 s (14 atoms, 1,215 k-points) on 4 vCPUs (AMD EPYC), summing to 4.9 min.", "r²SCAN relaxation in a fixed cell, 8 runs (cell with vacuum): from 35 s (56 atoms, 12 k-points, 7 steps) to 1.9 min (140 atoms, 9 k-points, 10 steps) on 16 vCPUs (AMD EPYC), summing to 8.2 min.", "r²SCAN single point with band energies, 4 runs (cell with vacuum): from 78 s (112 atoms, 15 k-points, bands at 14 k-points) to 3.2 min (140 atoms, 16 k-points, bands at 16 k-points) on 16 vCPUs (AMD EPYC), summing to 7.2 min.", "r²SCAN single point with band energies (14 atoms, 5×5×5 k-mesh, bands at 1 k-point): 5 s on 4 vCPUs (AMD EPYC).", "HSE06 single point, 5 runs: from 16 s (14 atoms, 5×5×5 k-mesh) to 3.4 min (84 atoms, 6 k-points, cell with vacuum) on 16 vCPUs (AMD EPYC), summing to 9.5 min.", "Together these used 14 vCPU-hours.", "These runs were for 5 cuts of its faces together."]}}